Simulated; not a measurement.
{"formula": "Sr5OSe4", "space_group": "I4", "property": "electric field gradients and quadrupole couplings", "method": {"name": "r²SCAN+rVV10", "program": "dft", "known_error": "In our tests on 74 crystals, 83 quadrupole couplings of various elements lay typically 10% from the measured ones, and within 25% four times in five, though small ones can be far off."}, "notes": ["The gradients are for atoms at rest. Vzz is the tensor's principal value of largest size. A coupling is the size of eQVzz/h, for the isotope's tabulated quadrupole moment Q (Stone, IAEA, INDC(NDS)-0833, 2021). A site's number counts its element's sites in the structure's order.", "The remaining notes are on the crystal's structure and ground state.", "The gap in r²SCAN+rVV10 is typically 20 to 30% too narrow, by our tests."], "structure": {"cell": {"a": 9.5, "c": 6.189}, "sites": [["Sr", "2a", 0, 0, 0], ["Sr", "8c", 0.0897, 0.2728, 0.441], ["O", "2a", 0, 0, 0.3921], ["Se", "8c", 0.0937, 0.2998, 0.9382]], "relaxed_in": "r²SCAN+rVV10", "starting_structure": "a calculated one from the Alexandria database"}, "values": {"sites": {"Sr1": {"Vzz_1e21_V_per_m2": 2.87, "asymmetry": 0.0, "isotope": "87Sr", "quadrupole_coupling_size_MHz": 21.2, "highest_NQR_line_MHz": 3.53}, "Sr2": {"Vzz_1e21_V_per_m2": 1.83, "asymmetry": 0.56, "isotope": "87Sr", "quadrupole_coupling_size_MHz": 13.5, "highest_NQR_line_MHz": 2.19}, "O": {"Vzz_1e21_V_per_m2": -1.14, "asymmetry": 0.0, "Vzz_axis": "along c (towards a neighbouring Sr)", "isotope": "17O", "quadrupole_coupling_size_MHz": 0.707, "highest_NQR_line_MHz": 0.212}, "Se": {"Vzz_1e21_V_per_m2": -2.78, "asymmetry": 0.18}}}, "ground_state": {"method": "r²SCAN+rVV10", "program": "dft", "energy_above_hull_meV_per_atom": 109, "magnetic_order": "none"}, "notes_on_the_results": {"notes": ["By Löwdin's projections, O's p orbital along the axis of Vzz holds 1.68 electrons, and the two across it 1.67 each on average. These counts move charge from anions to cations, so they compare only between sites with like neighbours, and to about 0.03 electron. In our tests an imbalance of under 0.2 electron followed the gradient poorly."]}, "run_times": {"this_property": ["r²SCAN+rVV10 single point with electric field gradients (10 atoms, 160 k-points): 34 s on 4 vCPUs (AMD EPYC).", "r²SCAN+rVV10 single point (10 atoms, 160 k-points): 52 s on 4 vCPUs (AMD EPYC).", "Together these used 5.7 vCPU-minutes."]}}